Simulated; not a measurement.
{"formula": "PtAu2Sn2Bi2", "space_group": "C2/m", "property": "optical response and colour of a metal", "method": {"name": "r²SCAN", "program": "dft", "known_error": "In our tests on 21 metals, its reflectance near 633 nm missed the measured one by 4 percentage points in the median, but by 19 to 28 in copper, TiN and AuAl₂, and in an earlier test by 38 in VN."}, "notes": ["The spectrum is that of independent particles, without local fields or spin–orbit coupling. The free electrons' damping isn't calculated, but taken as 0.1 eV. The transitions between bands are smeared by 0.1 eV, and their lifetimes, which would smooth peaks and dips, are left out.", "A reflectance is a flat surface's at normal incidence, and the colour is that of its mirror reflection in daylight. They and ε are means over polarisations. The film is free-standing and has that mean ε, and the sunlight is AM1.5G. The sphere is far smaller than the wavelength, and a value for a range is a mean over photon energy.", "r²SCAN puts the filled d bands of Au too high, so any transitions from them begin too low, in a true metal by some tenths of an eV.", "The lowest plasmon is taken as the first energy at which ε₁ rises through zero with an ε₂ under 2, or under 5 if that zero is sharp. The strongest peak of energy loss can lie far higher. Over 8 eV ε₁ often grazes zero, so the plasmon can be many eV wide, and another zero could have counted. Its energy hasn't been tested against measurement."], "values": {"unscreened_plasma_energy_of_free_electrons_eV": 6.36, "least_unscreened_plasma_energy_over_polarisations_eV": 4.82, "polarisation_of_plasmon_and_onset": "in the direction in which the crystal conducts best", "lowest_plasmon_eV": 10.23, "interband_onset_eV": null, "reflectance_percent": {"450 nm": 73, "550 nm": 74, "633 nm": 77, "650 nm": 77}, "permittivity_at_633_nm": {"ε1": -22, "ε2": 22}, "interband_ε2": {"0.5 eV": 102, "0.75 eV": 89, "1 eV": 69, "1.25 eV": 45, "1.5 eV": 33, "2 eV": 20, "3 eV": 9.9, "5 eV": 4.4}, "plasmonic_quality_−ε1/ε2_at_633_nm": 1.0, "colour_CIELAB": {"L*": 89, "a*": 2, "b*": 1, "C*": 2}, "sunlight_absorbed_by_an_opaque_piece_percent": 23, "daylight_through_a_10_nm_film_percent": 19, "width_of_hyperbolic_range_eV": 0.0, "absorption_of_a_small_sphere_in_water_um2_per_um3": {"400 to 700 nm": 10, "700 to 1350 nm": 2.3}, "mean_interband_ε2_from_800_to_2500_nm": 66}, "structure": {"cell": {"a": 12.512, "b": 4.184, "c": 8.769, "beta": 131.95}, "sites": [["Pt", "2a", 0, 0, 0], ["Au", "4i", 0.1154, 0, 0.7199], ["Sn", "4i", 0.4104, 0, 0.0873], ["Bi", "4i", 0.2787, 0, 0.3783]], "relaxed_in": "r²SCAN", "starting_structure": "a calculated one from the Alexandria database"}, "ground_state": {"method": "r²SCAN", "program": "dft", "energy_above_hull_meV_per_atom": 77, "magnetic_order": "none"}, "notes_on_the_results": {"notes": ["The free electrons' plasma energy is 6.36 eV (7.3 along b, 6.7 at 23° from c and 4.8 at 65° from a). The plasmon is given for light polarised in the direction in which the crystal conducts best. With the transitions between bands, the lowest plasmon lies at 10.23 eV, where that polarisation's ε₁ rises through zero and ε₂, with the free electrons' part, is 1.5.", "For light polarised in the direction in which the crystal conducts best, the ε₂ of the transitions between bands is already over 1 at 0.3 eV, the lowest energy that is looked at, so no onset is given. A clear window, in which it stays under 1 just above the plasmon, is looked for only where the plasmon lies under 5 eV.", "At 633 nm, by axis, ε is −31 + 16i at 17° from a, −27 + 19i along b and −7.2 + 30i at 59° from c. Depending on the polarisation, the reflectance runs from 64 to 85%, a contrast of 21 points.", "The absorption of a small sphere of it in water has no strong, clear peak between 0.5 and 5 eV, but rises to 123 μm² per μm³ by 5 eV. The sphere's plasmon needs ε₁ near −3.5 and a small ε₂.", "From 0.80 eV to 0.97 eV, ε₁ is negative for one polarisation and positive for another. But to count as hyperbolic it has to be larger in size than ε₂ in both, and no such range is 0.05 eV wide. Within that stretch it comes nearest at 0.88 eV, where ε is −69 + 85i along b and 3.7 + 54i at 61° from a.", "The remaining notes are on the crystal's structure and ground state.", "The crystal's relaxation began in space group P-1 with 7 atoms in the primitive cell, and ended within 0.03 Å of the higher symmetry of space group C2/m."]}, "run_times": {"this_property": ["r²SCAN single point with independent-particle optics (7 atoms, 432 k-points, 112 bands, k·p interpolation between the k-points): 4.4 min on 16 vCPUs (Intel Xeon)."]}}